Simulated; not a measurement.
{"formula": "YNiPdSn", "space_group": "F-43m", "property": "Bader charges", "method": {"name": "r²SCAN, with Bader's analysis of the density", "program": "our DFT code", "known_error": "In our tests on over 100 crystals, our DFT code's and VASP's mean charges of an element differed by 0.01 e in the median, and by about 0.3 e at most, in perchlorates, where our DFT code's match a calculation with all the electrons."}, "notes": ["A Bader charge is not an oxidation state: in a salt it's usually smaller, and in an alloy it also counts how the atoms share the space.", "Our own script averages the atoms' charges, and gives any maximum of the density on a bond between two like atoms of a non-metal or metalloid to those atoms.", "Electrons between the atoms, as in an electride, count as an atom's unless the density has a maximum there.", "The values leave out spin–orbit coupling."], "structure": {"cell": {"a": 6.613}, "sites": [["Y", "4a", 0, 0, 0], ["Ni", "4c", 0.25, 0.25, 0.25], ["Pd", "4d", 0.75, 0.75, 0.75], ["Sn", "4b", 0.5, 0.5, 0.5]], "relaxed_in": "r²SCAN", "starting_structure": "a calculated one from the Open Quantum Materials Database"}, "values": {"mean_charges_e": {"Y": 1.65, "Ni": -0.59, "Pd": -0.94, "Sn": -0.12}, "mean_basin_volumes_Å3": {"Y": 14.0, "Ni": 16.6, "Pd": 20.3, "Sn": 21.5}}, "ground_state": {"method": "r²SCAN", "program": "our DFT code", "energy_above_hull_meV_per_atom": 110, "magnetic_order": "none"}, "run_times": {"this_property": ["Our DFT code, r²SCAN single point with Bader charges (4 atoms, 14×14×14 k-mesh): 24 s on 4 vCPUs (Intel Xeon)."]}}